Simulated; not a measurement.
{"material": "amorphous Ge₂₇In₁₈Se₅₅", "family": "selector and phase-change alloys", "design": {"base": "Se", "second": "In", "second_percent": 18, "third": "Ge", "third_percent": 27, "fourth": null, "fourth_percent": 0}, "nominal_atomic_percent": {"Ge": 27.0, "In": 18.0, "Se": 55.0}, "method": "One cell of this glass, which learned potentials quenched from the melt and DFT then relaxed. One cell's values scatter about the glass's. The melts were cooled under a load, which was chosen to bring six trial glasses near their measured densities. So fast a quench leaves more disorder than a real glass has, and the composition may really crystallise or unmix. VASP then calculated the cells in r²SCAN+rVV10 at one k-point, without spin. A cell counts as relaxed if no force is over 0.15 eV/Å. A learned potential proposes how the ions follow a strain or a field, and directions in which it slides are pinned. That can leave one cell's modulus a fifth too high. The moduli are Voigt's averages, an upper bound. Neighbours are counted within 0.4 Å of the sum of their covalent radii but not across four-membered rings, and their means are over the atoms. The mean bond length averages each kind of bond's median. The formation energy is from the elements' crystals and molecules, whose runs had their own cutoff and k-meshes, with no correction. The electrons' responses are plain r²SCAN's. The spectrum is of independent electrons on a finer mesh, with the empty bands raised by HSE06's shift. Tauc's line is fitted where α is 100,000 to 400,000 per cm. The index is at 1550 nm, from that spectrum alone. The index leaves out the defects' absorption, below the Tauc gap or under 0.25 eV in r²SCAN. A nearly gapless cell's index can be a fifth from the others'.", "check_against_measurements": {"summary": "Against measurements on chalcogenide films and glasses, this method's mean error, and its root-mean-square error in a change, were: density 3% low and 4% (32 cases, and 1 with no value); Young's modulus 14% low and 20% (32 cases); index 7% high and 11% (18 cases); dielectric constant κ 4% high and 24% (8 cases, and 2 with no value); Tauc gap 22% low and 29% (27 cases). Over amorphous materials of all sorts, they were 1% high and 2% for 50 bond lengths, and 1% high and 13% for 53 coordination numbers. Between like materials the Tauc gap did no better than predicting no change. There were too few cases to judge dielectric constant κ. No formation energy or thermal conductivity was compared.", "properties": {"density": {"bar": "met", "least_change_taken_as_resolved": "10%"}, "Young's modulus": {"bar": "missed, with an error in a change of 20%, against a bar of 13% and 44% for predicting no change", "least_change_taken_as_resolved": "22%"}, "refractive index": {"bar": "missed, with an error in a change of 11%, against a bar of 3.5% and 22% for predicting no change", "least_change_taken_as_resolved": "13%"}, "mean bond length": {"bar": "missed, with an error in a change of 2.7% among films, against a bar of 2% and 22% for predicting no change", "least_change_taken_as_resolved": "4%"}, "mean coordination number": {"bar": "missed, with an error in a change of 13% (15% among films), against a bar of 10% and 69% for predicting no change", "least_change_taken_as_resolved": "17%"}}, "failed": {"Tauc gap, between like materials": "an error in a change of 29%, against a bar of 9% and 24% for predicting no change"}}, "atoms_in_the_cell": {"Ge": 27, "In": 18, "Se": 55}, "density_g_per_cm3": 5.093, "youngs_modulus_gpa": 29.445, "mean_coordination": 3.06, "mean_bond_length_angstrom": 2.562, "formation_energy_ev_per_atom": -0.317, "static_dielectric_constant": 17.18, "refractive_index": 3.229, "tauc_gap_ev": 1.093, "bulk_modulus_gpa": 23.531, "shear_modulus_gpa": 11.4, "electronic_dielectric_constant": 9.395, "hse06_gap_between_levels_at_gamma_ev": 1.019, "failures": [], "structure_from_the_learned_potential": {"cubic_cell_side_angstrom": 13.998, "positions_angstrom": {"Ge": [[12.719, 11.104, 1.184], [3.499, 8.188, 1.027], [9.116, 11.988, 9.051], [4.676, 5.367, 11.368], [5.728, 9.684, 12.399], [8.204, 0.493, 6.033], [1.297, 0.239, 3.998], [1.705, 7.937, 10.54], [0.012, 4.241, 0.621], [12.625, 9.696, 5.027], [12.079, 6.946, 12.591], [7.39, 10.233, 9.395], [10.509, 10.064, 3.568], [12.27, 13.238, 2.33], [13.469, 2.942, 6.749], [9.903, 2.191, 6.942], [10.441, 10.06, 12.159], [6.272, 2.226, 6.074], [6.775, 2.936, 9.917], [4.224, 7.603, 5.084], [4.593, 2.135, 4.126], [9.912, 1.247, 10.076], [4.59, 0.111, 2.747], [7.176, 7.524, 12.747], [10.311, 9.844, 0.914], [6.635, 9.76, 2.534], [1.195, 0.237, 10.926]], "In": [[7.711, 4.211, 3.151], [2.408, 11.19, 13.004], [2.539, 0.312, 7.428], [3.928, 12.154, 9.99], [5.028, 5.345, 7.68], [9.556, 13.466, 13.053], [10.278, 3.699, 13.241], [0.82, 6.671, 6.896], [7.736, 13.85, 2.379], [5.819, 3.072, 0.231], [10.809, 5.952, 5.681], [13.609, 0.814, 13.034], [0.028, 7.729, 1.701], [11.463, 8.508, 8.646], [12.252, 12.993, 6.202], [7.912, 7.552, 5.147], [3.443, 9.96, 7.103], [13.936, 3.872, 10.532]], "Se": [[11.378, 3.447, 5.378], [12.058, 2.416, 11.563], [2.964, 5.609, 5.683], [7.952, 4.536, 0.48], [4.8, 6.522, 13.507], [5.458, 8.059, 7.093], [8.053, 8.329, 0.954], [1.338, 2.372, 0.207], [1.257, 5.521, 2.179], [9.483, 6.252, 3.446], [13.134, 5.047, 8.266], [9.002, 8.825, 10.651], [3.618, 9.62, 10.931], [13.047, 7.195, 4.953], [5.997, 12.632, 3.92], [8.464, 11.922, 0.783], [6.496, 11.69, 11.289], [8.317, 10.09, 4.591], [13.944, 12.073, 13.334], [7.915, 0.061, 8.721], [4.899, 2.602, 8.059], [4.587, 10.501, 0.431], [3.335, 13.644, 12.08], [10.732, 12.292, 11.007], [4.981, 3.973, 2.629], [7.037, 4.499, 5.859], [1.724, 2.254, 9.656], [2.474, 13.151, 2.247], [11.367, 0.619, 0.584], [10.78, 11.227, 7.483], [4.816, 12.067, 7.583], [1.508, 8.658, 13.688], [9.425, 3.469, 8.929], [6.642, 5.557, 9.981], [2.935, 9.469, 4.59], [2.968, 5.848, 9.737], [0.199, 5.658, 12.531], [12.02, 1.081, 7.82], [12.627, 9.025, 11.595], [1.234, 8.923, 8.207], [11.808, 4.045, 1.36], [0.785, 12.541, 5.617], [2.278, 2.301, 4.74], [8.854, 1.844, 3.52], [4.526, 3.075, 11.943], [5.85, 7.287, 3.394], [0.107, 10.05, 2.938], [11.548, 7.449, 0.886], [9.215, 7.034, 7.36], [10.35, 5.784, 11.596], [13.246, 1.172, 3.358], [10.632, 12.602, 3.987], [5.738, 0.451, 0.64], [8.532, 1.724, 12.245], [1.226, 12.392, 9.402]]}}, "structure_relaxed_by_dft": {"cubic_cell_side_angstrom": 13.975, "positions_angstrom": {"Ge": [[12.612, 10.948, 1.06], [3.726, 8.462, 1.101], [9.236, 11.902, 8.886], [4.698, 5.407, 11.478], [5.817, 9.825, 12.322], [8.259, 0.316, 6.073], [1.347, 0.101, 3.952], [1.769, 8.051, 10.564], [13.966, 4.22, 0.696], [12.418, 9.728, 5.024], [12.127, 6.945, 12.609], [7.388, 10.247, 9.128], [10.274, 9.954, 3.559], [12.202, 13.091, 2.256], [13.42, 2.932, 6.835], [9.231, 2.633, 6.599], [10.312, 9.897, 11.983], [6.227, 1.932, 6.023], [6.789, 2.894, 9.979], [4.03, 7.556, 5.416], [4.634, 1.983, 4.026], [10.056, 1.276, 9.84], [4.644, 0.003, 2.598], [7.206, 7.576, 12.941], [10.02, 9.85, 0.917], [6.156, 9.49, 2.981], [1.278, 0.369, 10.966]], "In": [[7.913, 4.063, 3.005], [2.425, 11.258, 12.911], [2.007, 0.486, 7.453], [3.986, 12.341, 9.896], [5.167, 5.304, 7.727], [9.598, 13.415, 12.869], [10.277, 3.702, 13.167], [0.707, 6.769, 7.002], [7.87, 13.706, 2.301], [5.921, 3.03, 0.17], [10.82, 5.903, 5.533], [13.605, 0.797, 13.035], [0.108, 7.712, 1.82], [11.455, 8.442, 8.557], [12.294, 13.203, 6.06], [7.849, 7.475, 5.3], [3.431, 10.256, 6.994], [13.972, 3.955, 10.56]], "Se": [[11.293, 3.352, 5.435], [12.08, 2.436, 11.489], [2.708, 5.602, 5.787], [7.962, 4.643, 0.375], [4.918, 6.643, 13.578], [5.254, 8.311, 7.332], [7.732, 8.463, 1.234], [1.304, 2.321, 0.382], [1.23, 5.434, 2.303], [9.397, 6.325, 3.389], [13.028, 5.124, 8.364], [8.952, 8.736, 10.261], [3.693, 9.778, 10.871], [13.001, 7.244, 4.965], [6.057, 12.521, 3.809], [8.348, 11.859, 0.522], [6.595, 11.776, 11.069], [8.077, 10.03, 4.738], [13.901, 11.999, 13.204], [8.029, 0.001, 8.605], [4.926, 2.323, 7.985], [4.664, 10.75, 0.334], [3.406, 13.727, 12.073], [10.782, 12.186, 10.869], [5.141, 3.853, 2.63], [7.413, 4.119, 5.749], [1.912, 2.409, 9.805], [2.501, 13.025, 2.158], [11.343, 0.58, 0.536], [11.007, 11.237, 7.403], [4.568, 12.576, 7.399], [1.67, 8.703, 13.803], [9.261, 3.478, 8.883], [6.786, 5.465, 10.351], [2.859, 9.394, 4.549], [3.02, 5.931, 9.86], [0.264, 5.669, 12.605], [12.323, 1.02, 7.986], [12.613, 8.936, 11.435], [1.234, 9.043, 8.217], [11.749, 3.952, 1.37], [0.814, 12.379, 5.557], [2.337, 2.188, 4.638], [9.122, 1.734, 3.252], [4.349, 3.155, 12.092], [5.711, 6.95, 3.853], [0.004, 10.077, 2.962], [11.643, 7.456, 0.9], [9.233, 6.807, 7.364], [10.361, 5.841, 11.595], [13.159, 0.99, 3.508], [10.527, 12.498, 3.917], [5.846, 0.402, 0.555], [8.568, 1.737, 12.162], [1.219, 12.431, 9.52]]}}, "run_times": ["melt and quench on a learned NEP in LAMMPS, and an anneal on PET-MAD-S 1.6, 6 runs (100 atoms): 1,103 to 1,279 s each on 4 vCPUs (AMD EPYC).", "r²SCAN+rVV10 relaxation in VASP, 6 runs (100 atoms): 438 to 1,616 s each on 16 vCPUs (AMD EPYC, Intel Xeon).", "r²SCAN response to a field in VASP, 4 runs (100 atoms): 1,262 to 2,016 s each on 16 vCPUs (AMD EPYC, Intel Xeon).", "r²SCAN+rVV10 force constants in VASP, 4 runs (100 atoms): 427 to 740 s each on 16 vCPUs (AMD EPYC, Intel Xeon).", "r²SCAN+rVV10 elastic constants in VASP, 6 runs (100 atoms): 859 to 1,267 s each on 16 vCPUs (AMD EPYC).", "HSE06 levels in VASP, 4 runs (100 atoms): 117 to 308 s each on 16 vCPUs (AMD EPYC, Intel Xeon).", "r²SCAN optical spectrum in VASP, 4 runs (100 atoms): 350 to 540 s each on 16 vCPUs (AMD EPYC, Intel Xeon)."]}